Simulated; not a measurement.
{"material": "amorphous Si₅₂B₃₇Mg₁₁ oxynitride with 17% N", "family": "silicate glasses and oxynitrides", "design": {"base": "Si", "second": "Mg", "second_percent": 11, "third": "B", "third_percent": 37, "fourth": null, "fourth_percent": 0, "nitrogen": 17}, "nominal_atomic_percent": {"B": 14.39, "Mg": 4.28, "N": 10.39, "O": 50.72, "Si": 20.22}, "method": "One cell of this glass, which learned potentials quenched from the melt and DFT then relaxed. One cell's values scatter about the glass's. Springs kept the hot anions from pairing. So fast a quench leaves more disorder than a real glass has, and the composition may really crystallise or unmix. VASP then calculated the cells in r²SCAN+rVV10 at one k-point, without spin. A cell counts as relaxed if no force is over 0.15 eV/Å. A learned potential proposes how the ions follow a strain or a field, and directions in which it slides are pinned. That can leave one cell's modulus a fifth too high. The moduli are Voigt's averages, an upper bound. Neighbours are counted within 1.32 times the cation's usual distance to its three nearest anions, and their means are over the cations. The mean bond length averages each kind of bond's median. The formation energy is from the elements' crystals and molecules, whose runs had their own cutoff and k-meshes, with no correction. The electrons' responses are plain r²SCAN's. The spectrum is of independent electrons on a finer mesh, with the empty bands raised by HSE06's shift. Tauc's line is fitted where α is 30,000 to 200,000 per cm, and no gap is given where it ends well below the cells' lowest transitions. The index is at 633 nm, from ε∞ in a finite field, with that spectrum's dispersion.", "check_against_measurements": {"summary": "Against measurements on dense films and bulk glasses of oxides and oxynitrides, this method's mean error, and its root-mean-square error in a change, were: density 1% low and 5% (45 cases); Young's modulus 18% low and 21% (29 cases); index 1% high and 3% (34 cases); dielectric constant κ 3% low and 37% (76 cases); Tauc gap 13% low and 23% (31 cases, and 1 with no value). Over amorphous materials of all sorts, they were 1% high and 2% for 50 bond lengths, and 1% high and 13% for 53 coordination numbers. No formation energy or thermal conductivity was compared.", "properties": {"density": {"bar": "met", "least_change_taken_as_resolved": "12%"}, "Young's modulus": {"bar": "missed, with an error in a change of 21% (23% among films), against a bar of 11% and 64% for predicting no change", "least_change_taken_as_resolved": "26%"}, "refractive index": {"bar": "missed, with an error in a change of 4.1% among films, against a bar of 3.5% and 19% for predicting no change", "least_change_taken_as_resolved": "7%"}, "dielectric constant κ": {"bar": "missed, with an error in a change of 37% (45% among films), against a bar of 15% and 90% for predicting no change", "least_change_taken_as_resolved": "57%"}, "Tauc gap": {"bar": "missed, with an error in a change of 23%, against a bar of 9% and 39% for predicting no change", "least_change_taken_as_resolved": "26%"}, "mean bond length": {"bar": "missed, with an error in a change of 2.7% among films, against a bar of 2% and 22% for predicting no change", "least_change_taken_as_resolved": "4%"}, "mean coordination number": {"bar": "missed, with an error in a change of 13% (15% among films), against a bar of 10% and 69% for predicting no change", "least_change_taken_as_resolved": "17%"}}}, "caution": "Some of these results are doubtful; see the notes after them.", "atoms_in_the_cell": {"B": 14, "Mg": 4, "N": 10, "O": 50, "Si": 20}, "density_g_per_cm3": 2.411, "youngs_modulus_gpa": 72.065, "mean_coordination": 3.711, "mean_bond_length_angstrom": 1.624, "formation_energy_ev_per_atom": -2.472, "static_dielectric_constant": 5.157, "refractive_index": 1.59, "tauc_gap_ev": 5.968, "bulk_modulus_gpa": 39.465, "shear_modulus_gpa": 30.136, "electronic_dielectric_constant": 2.49, "hse06_gap_between_levels_at_gamma_ev": 5.018, "failures": [], "structure_from_the_learned_potential": {"cubic_cell_side_angstrom": 10.656, "positions_angstrom": {"B": [[7.327, 0.626, 2.219], [4.337, 8.551, 0.112], [9.052, 3.974, 1.898], [4.322, 0.293, 10.42], [1.156, 8.457, 2.772], [0.856, 2.593, 4.502], [9.929, 8.212, 0.969], [1.8, 0.805, 9.663], [6.509, 3.023, 8.467], [9.399, 4.602, 10.26], [6.843, 9.26, 3.259], [2.913, 2.263, 0.375], [7.202, 4.43, 6.759], [0.224, 2.895, 8.916]], "Mg": [[10.472, 10.029, 8.533], [7.443, 9.945, 10.458], [1.925, 9.105, 0.613], [7.238, 2.571, 0.234]], "N": [[0.434, 8.054, 1.52], [3.148, 1.175, 10.134], [3.841, 3.348, 0.488], [8.841, 8.333, 0.175], [6.168, 3.44, 7.152], [2.114, 6.047, 4.473], [8.346, 4.03, 5.947], [0.007, 3.789, 10.031], [8.478, 4.145, 0.609], [2.238, 6.833, 7.9]], "O": [[1.356, 9.964, 2.589], [6.282, 0.367, 7.331], [2.052, 0.053, 5.107], [4.75, 6.815, 3.904], [5.593, 8.127, 0.376], [10.278, 2.481, 5.045], [8.533, 10.468, 8.774], [7.56, 2.197, 8.789], [3.919, 5.375, 9.436], [3.372, 7.8, 10.163], [0.52, 8.074, 3.991], [7.793, 10.186, 2.942], [5.859, 3.419, 9.598], [6.762, 6.521, 2.078], [3.578, 0.691, 3.03], [3.181, 8.369, 5.299], [1.893, 4.977, 1.163], [7.11, 5.692, 4.523], [1.212, 9.213, 7.054], [5.552, 9.455, 2.758], [6.466, 5.973, 10.017], [1.667, 2.354, 0.943], [3.524, 4.166, 3.117], [5.613, 0.413, 10.182], [1.207, 1.791, 3.466], [7.076, 5.649, 7.349], [10.328, 7.996, 8.569], [3.697, 3.222, 8.172], [8.312, 3.921, 3.077], [1.265, 10.235, 9.814], [5.376, 10.614, 4.918], [9.887, 5.656, 4.222], [0.971, 1.709, 8.958], [7.865, 0.907, 1.029], [4.026, 4.439, 5.71], [3.859, 9.786, 0.464], [2.611, 7.984, 2.689], [7.67, 7.753, 8.583], [4.49, 5.82, 1.259], [10.237, 3.141, 7.719], [7.115, 8.179, 4.008], [5.04, 7.254, 8.164], [3.766, 10.162, 7.047], [8.686, 1.318, 6.612], [6.175, 1.284, 2.678], [0.097, 6.88, 6.257], [4.309, 1.859, 6.108], [10.422, 3.848, 2.093], [1.727, 3.48, 5.046], [9.28, 5.793, 9.56]], "Si": [[3.2, 7.335, 4.051], [8.496, 4.828, 4.415], [3.556, 6.82, 8.797], [0.89, 7.576, 7.474], [5.082, 0.253, 3.351], [2.851, 4.532, 4.568], [9.422, 2.765, 6.371], [6.498, 6.64, 8.5], [3.433, 4.638, 1.567], [4.252, 3.837, 9.565], [9.036, 7.394, 9.43], [2.032, 0.417, 3.528], [0.465, 6.616, 4.699], [5.859, 6.524, 0.755], [4.499, 3.311, 6.749], [6.351, 6.79, 3.641], [4.958, 0.412, 6.401], [0.827, 3.758, 0.886], [7.751, 0.83, 7.826], [2.537, 9.573, 6.138]]}}, "structure_relaxed_by_dft": {"cubic_cell_side_angstrom": 10.643, "positions_angstrom": {"B": [[7.358, 0.645, 2.247], [4.346, 8.537, 0.114], [9.031, 3.955, 1.887], [4.331, 0.298, 10.426], [1.131, 8.459, 2.75], [0.861, 2.589, 4.496], [9.9, 8.219, 0.967], [1.806, 0.783, 9.669], [6.507, 3.023, 8.461], [9.375, 4.588, 10.238], [6.885, 9.252, 3.27], [2.923, 2.26, 0.376], [7.187, 4.427, 6.724], [0.221, 2.877, 8.908]], "Mg": [[10.464, 10.028, 8.54], [7.444, 9.961, 10.458], [1.947, 9.068, 0.62], [7.213, 2.554, 0.228]], "N": [[0.425, 8.04, 1.503], [3.154, 1.164, 10.135], [3.849, 3.344, 0.505], [8.807, 8.328, 0.173], [6.159, 3.447, 7.155], [2.102, 6.056, 4.459], [8.341, 4.016, 5.931], [0.006, 3.782, 10.013], [8.455, 4.132, 0.599], [2.205, 6.816, 7.905]], "O": [[1.349, 9.965, 2.567], [6.253, 0.371, 7.354], [2.045, 0.065, 5.093], [4.743, 6.82, 3.893], [5.608, 8.117, 0.363], [10.275, 2.444, 5.042], [8.526, 10.461, 8.775], [7.57, 2.202, 8.781], [3.927, 5.366, 9.414], [3.375, 7.782, 10.157], [0.513, 8.079, 3.979], [7.83, 10.193, 2.98], [5.854, 3.405, 9.599], [6.77, 6.515, 2.074], [3.592, 0.675, 3.016], [3.171, 8.374, 5.285], [1.901, 4.98, 1.153], [7.084, 5.658, 4.51], [1.192, 9.203, 7.04], [5.596, 9.454, 2.744], [6.47, 5.966, 9.985], [1.667, 2.358, 0.926], [3.523, 4.178, 3.126], [5.632, 0.426, 10.21], [1.236, 1.812, 3.448], [7.052, 5.648, 7.311], [10.297, 7.997, 8.56], [3.696, 3.199, 8.179], [8.299, 3.884, 3.074], [1.278, 10.192, 9.813], [5.36, 10.577, 4.925], [9.864, 5.657, 4.197], [0.966, 1.685, 8.963], [7.877, 0.919, 1.043], [4.012, 4.446, 5.72], [3.864, 9.769, 0.472], [2.614, 7.989, 2.663], [7.654, 7.749, 8.549], [4.504, 5.814, 1.252], [10.207, 3.098, 7.712], [7.129, 8.158, 4.016], [5.018, 7.247, 8.142], [3.742, 10.155, 7.053], [8.638, 1.306, 6.583], [6.199, 1.3, 2.715], [0.07, 6.885, 6.241], [4.307, 1.862, 6.093], [10.408, 3.854, 2.081], [1.711, 3.493, 5.047], [9.256, 5.786, 9.542]], "Si": [[3.192, 7.342, 4.033], [8.483, 4.809, 4.401], [3.537, 6.807, 8.784], [0.862, 7.57, 7.468], [5.098, 0.251, 3.353], [2.839, 4.541, 4.576], [9.401, 2.741, 6.354], [6.481, 6.635, 8.466], [3.44, 4.64, 1.57], [4.249, 3.828, 9.568], [9.005, 7.388, 9.418], [2.037, 0.425, 3.508], [0.451, 6.619, 4.684], [5.876, 6.514, 0.745], [4.492, 3.312, 6.752], [6.347, 6.779, 3.638], [4.94, 0.408, 6.403], [0.83, 3.761, 0.88], [7.735, 0.829, 7.824], [2.52, 9.571, 6.13]]}}, "notes_on_the_results": {"known_limit": "Over the 6 cells of amorphous Si₅₂B₃₇Mg₁₁ oxynitride with 17% N, 5 of the 86 B atoms have only two neighbours. The learned potential's fast quench often leaves such atoms, so boron's coordination here, and the properties that depend on it, needn't be a real glass's."}, "run_times": ["melt and quench on the learned potential PET-MAD-S 1.6 (with VASP's single points, to correct its pressure), 6 runs (98 to 103 atoms): 6,618 to 7,263 s each on 4 vCPUs (AMD EPYC).", "r²SCAN+rVV10 relaxation in VASP, 6 runs (98 to 103 atoms): 182 to 350 s each on 16 vCPUs (AMD EPYC, Intel Xeon).", "r²SCAN response to a field in VASP, 4 runs (98 to 102 atoms): 997 to 1,699 s each on 16 vCPUs (AMD EPYC).", "r²SCAN+rVV10 force constants in VASP, 4 runs (98 to 102 atoms): 416 to 735 s each on 16 vCPUs (AMD EPYC, Intel Xeon).", "r²SCAN+rVV10 elastic constants in VASP, 6 runs (98 to 103 atoms): 388 to 953 s each on 16 vCPUs (AMD EPYC).", "HSE06 levels in VASP, 4 runs (98 to 102 atoms): 158 to 179 s each on 16 vCPUs (AMD EPYC, Intel Xeon).", "r²SCAN optical spectrum in VASP, 4 runs (98 to 102 atoms): 373 to 710 s each on 16 vCPUs (AMD EPYC, Intel Xeon).", "r²SCAN response to a field in VASP (again, by damped steps, as the Born charges had missed their sum rule) (102 atoms): 2,164 s on 16 vCPUs (AMD EPYC)."]}